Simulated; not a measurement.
{"formula": "CrAu3", "space_group": "Pmmn", "property": "magnetocrystalline anisotropy and orbital moments", "method": {"name": "r²SCAN with spin–orbit coupling, in the projected form, by second variation, summed by tetrahedra", "program": "dft", "known_error": "On 20 ferromagnetic metals in our tests, given their measured structures and orders, it had the measured easy direction for 16 and the anisotropy constant within a factor of two for 10, but another order can reverse its sign. r²SCAN has no unique form for spins that can tilt. On 60 random magnets with small cells, in the DFT code but with smearing, older PAW data and coarser k-meshes, the spin–orbit part in its multicollinear form, which we trust less, differed from the projected form's by a median of 21%, and had the other sign for 6. In the projected form, second variation came within 10% of self-consistent runs for 56 of the 58 of those that had both."}, "notes": ["In the calculated order, spins are opposed in half of the Cr–Cr pairs at 4.09 Å and in all at 4.80 Å. The real crystal's pattern can be another.", "With so heavy an element, second variation can be a third off a self-consistent result.", "The anisotropy is for 0 K, and includes the dipolar energy. We haven't tested the orbital moments against measurements.", "An element's sites are numbered as they come in the structure.", "The remaining notes are on the crystal's structure and ground state.", "r²SCAN puts the magnetic metals Cr, Fe and Co too low in energy beside many of their compounds, so one that has been made can seem unstable, most of all where that element is among its competing phases.", "r²SCAN can give a metal moments that are too large, or that the real one lacks, and can choose the wrong order."], "caution": "The crystal's structure or ground state is in some doubt; see the notes after the results.", "structure": {"origin_choice": 2, "cell": {"a": 4.799, "b": 5.731, "c": 4.95}, "sites": [["Cr", "2a", 0.25, 0.25, 0.1674], ["Au", "2b", 0.25, 0.75, 0.1609], ["Au", "4e", 0.25, 0.4995, 0.6687]], "relaxed_in": "r²SCAN", "starting_structure": "a calculated one from the Alexandria database"}, "values": {"anisotropy_constant_MJ_per_m3": 0.65, "anisotropy_energy_meV_per_magnetic_atom": 0.28, "easy_axis": "b", "hard_axis": "[1 0 0.04]", "direction_is_clear_of_the_k_point_error": true, "orbital_moments_μB": {"spins along b": {"Cr": -0.031, "Au1": 0.016}, "spins along [−0.04 0 1]": {"Cr": -0.028, "Au1": 0.009}}}, "ground_state": {"method": "r²SCAN", "program": "dft", "energy_above_hull_meV_per_atom": 6, "magnetic_order": "antiferromagnetic"}, "notes_on_the_results": {"notes": ["Spin–orbit coupling is added to the collinear state by second variation. In r²SCAN the spin moments within atomic spheres are Cr ±3.81, Au1 ±0.06 μB.", "The easiest direction is b. Spins along [−0.04 0 1] cost 0.276 meV per magnetic atom more, and along [1 0 0.04], the hardest, 0.855. The barrier between the first two is K = 0.65 MJ/m³, to within about 0.03 from the k-points and how they are summed. The order has less symmetry than the crystal, and these directions are for one of its domains.", "In meV per magnetic atom, the energy along [−0.04 0 1] less that along b is made of +0.253 from spin–orbit coupling in second variation with smearing, −0.004 from removing the smearing and +0.026 from the dipolar fields between the atoms (without a sample's shape). Half the change in each element's spin–orbit energy is Cr −0.014, Au +0.253. That splits what two elements cause together equally between them, and would add up to the first part if second order were exact.", "Orbital moments are means over a site's atoms, projected on orthogonalised (Löwdin) atomic orbitals, in second variation, and positive where parallel to the atom's spin.", "The dipolar part is summed over the spin density of the run without spin–orbit coupling. It leaves out each atom's field on itself, taking an atom to be all the points that lie nearest to it. With touching spheres as the atoms, it would be +0.027 meV per magnetic atom, in place of +0.026.", "In its projected form, r²SCAN sees the spin density only along the direction that is being tested, so a tilt of the spins away from that direction has no exchange field.", "The finest k-mesh has 5,184 points. The directions' energies are summed on it by tetrahedra, which have no smearing but converge more slowly with the k-mesh. The density, the spin and orbital moments and the elements' shares have a Gaussian smearing of 0.1 eV. The PAW data and the cutoff, of 528 eV, are the defaults of the DFT code.", "The remaining notes are on the crystal's structure and ground state.", "In its magnetic order, a distortion shifts atoms by up to 0.01 Å, which is averaged out in the structure that is given."]}, "run_times": {"this_property": ["r²SCAN single point (16 atoms, 192 k-points, spin-polarised): 25 s on 16 vCPUs (Intel Xeon).", "NumPy and SciPy, dipolar sum over the spin density: 3 s on 16 vCPUs (Intel Xeon).", "r²SCAN single point with force-theorem magnetic anisotropy, continued from the converged state, 2 runs (16 atoms, 192 k-points, spin-polarised): 16 min (1,536-point k-mesh for the non-self-consistent bands) and 21 min (5,184-point k-mesh for the non-self-consistent bands) on 16 vCPUs (Intel Xeon).", "Together these used 10 vCPU-hours."]}}